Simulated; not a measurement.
{"formula": "SrBi2O6", "space_group": "P-31m", "property": "point defect", "of": {"defect": "Cr on Bi's site"}, "method": {"name": "HSE06 supercell at one k-point, with the atoms held where r²SCAN left them after a search in PBEsol, and corrected for its size", "program": "VASP 6.6.1, with our DFT code for the band gap and the permittivities, and pydefect 0.10.1 for the correction", "known_error": "Twelve levels of V to Ni in five semiconductors, none an oxide or halide, lay 0.2 eV too near the valence band on average and up to 0.75."}, "notes": ["Charges from +1 to −1 were calculated, in a supercell of 54 atoms whose images lie 9.6 Å apart. There, at one mean-value k-point, away from Γ, VASP relaxed twelve defect structures with PBEsol, and then, with r²SCAN, the best at each charge that the defect held. A relaxation stops, often at its first step in the second functional, once it is predicted to gain under 4 meV more in the first or 8 meV in the second, and that gain is counted. One that runs out of steps may have up to 50 meV left. The size correction (after Kumagai and Oba) uses a static permittivity of 7.7 to 12.4 by axis.", "Where Cr has a partly filled d or f shell, its levels are less sure, since its structures and spins are r²SCAN's, and a hybrid too can misplace such a shell.", "Only the nearest neighbours are listed, so longer bonds may be left out.", "In such a compound of Bi, HSE06's gap may be too wide as well as too narrow, and the levels' depths err with it.", "The remaining notes are on the crystal's structure and ground state.", "The gap in r²SCAN is typically 20 to 30% too narrow, by our tests."], "caution": "The crystal's structure or ground state is in some doubt; see the notes after the results.", "values": {"host_band_gap_eV": 2.77, "stable_charges": [1, 0, -1], "transition_levels": [{"charges": "+1/0", "above_valence_band_eV": 0.93, "below_conduction_band_eV": 1.84}, {"charges": "0/-1", "above_valence_band_eV": 2.15, "below_conduction_band_eV": 0.62}]}, "structure": {"cell": {"a": 5.571, "c": 5.369}, "sites": [["Sr", "1a", 0, 0, 0], ["Bi", "2d", "1/3", "2/3", 0.5], ["O", "6k", 0.3706, 0, 0.2831]], "relaxed_in": "r²SCAN", "starting_structure": "a measured one from the Crystallography Open Database"}, "ground_state": {"method": "r²SCAN", "program": "our DFT code", "energy_above_hull_meV_per_atom": 21, "magnetic_order": "none"}, "notes_on_the_results": {"notes": ["VASP then ran HSE06 on three of the defect's structures and on the perfect cell, with the atoms held. Those are the states that were stable in r²SCAN or might become so, and the hybrid hasn't tested any other charge. The valence-band top is the perfect cell's highest level, moved by r²SCAN's step from its k-point to the true top, and the gap of 2.8 eV is HSE06's by our DFT code. These values leave out spin–orbit coupling, which widens the ground state's gap by 0.04 eV.", "As the Fermi level rises through the gap, the defect's charge goes from +1 to 0, then −1. (+1/0) lies 0.93 eV above the valence-band top and 1.84 eV below the conduction-band bottom. (0/−1) lies 2.15 eV above the valence-band top and 0.62 eV below the conduction-band bottom.", "Counting from the valence-band top, the study from r²SCAN's energies, in the same gap, has (+1/0) at 1.59 eV; (0/−1) at 2.64 eV.", "At a charge of +1, it has 6 O at 1.84 Å, where Bi had 6 O at 2.11 Å. At a charge of 0, with one unpaired electron and 72% of the atoms' spin on one Cr, it has 6 O at 1.79 to 2.04 Å, where Bi had 6 O at 2.11 Å. At a charge of −1, with two unpaired electrons and 87% of the atoms' spin on one Cr, it has 6 O at 1.86 to 2.02 Å, where Bi had 6 O at 2.11 Å.", "The remaining notes are on the crystal's structure and ground state.", "Learned potentials relaxed some other structures of this formula and put them higher, and DFT didn't calculate them, so one may still be lower."]}, "run_times": {"this_property": ["Our DFT code, r²SCAN single point (9 atoms, 80 k-points): 3 s on 4 vCPUs (AMD EPYC 9R45).", "Our DFT code, HSE06 single point with band energies (9 atoms, 80 k-points, bands at 1 k-point): 21 s on 16 vCPUs (AMD EPYC).", "Our DFT code, r²SCAN single point with band energies (9 atoms, 150 k-points, bands at 4 k-points): 7 s on 4 vCPUs (AMD EPYC).", "Our DFT code, r²SCAN DFPT Γ-point phonons, permittivity and Born charges with their ground state (9 atoms, 5×5×5 k-mesh, further k-points of its own for the field's response): 19 s on 16 vCPUs (AMD EPYC).", "pydefect, finite-size charge corrections, 14 runs: 2 to 3 s each on 4 vCPUs, summing to 36 s.", "Its runs, timed or not, include those on the perfect crystal, and the semilocal search for the defect's structures."]}}